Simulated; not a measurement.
{"formula": "Tl2CaO2", "space_group": "R-3m", "property": "spin–orbit splittings at the band edges", "method": {"name": "r²SCAN with spin–orbit coupling", "program": "dft", "known_error": "In our tests on 11 semiconductors with no atom heavier than tellurium, r²SCAN's split-off energies were typically 5% under the measured ones (in Carrier and Wei, arXiv:cond-mat/0403409), while its gaps are usually too narrow, and its spin splittings have had only one test against measurement (Sakano et al., arXiv:1205.3005)."}, "notes": ["The bands, and so the gap, were made self-consistent with spin–orbit coupling, with no atom moved.", "The crystal has an inversion, which with time reversal keeps every level twofold, so no band's spins are split.", "Coordinates of k are in the reciprocal axes of the conventional cell.", "The remaining notes are on the crystal's structure and ground state.", "The gap in r²SCAN+rVV10 is typically 20 to 30% too narrow, by our tests."], "structure": {"cell": {"a": 3.451, "c": 27.499}, "sites": [["Tl", "6c", 0, 0, 0.2289], ["Ca", "3a", 0, 0, 0], ["O", "6c", 0, 0, 0.3804]], "relaxed_in": "r²SCAN+rVV10", "starting_structure": "a guess, made by putting other elements into another crystal's structure, and relaxing or resizing it with learned potentials"}, "values": {"r²SCAN_gap_without_the_coupling_eV": 2.01, "r²SCAN_gap_with_the_coupling_eV": 1.96, "valence_top_at": "near k = (0.45, 0, 0.95)", "conduction_bottom_at": "zone-boundary point k = (0.5, 0, 0.5)", "valence_spin_splitting_meV": 0, "valence_spin_splitting_coefficient_α_eV_Å": 0, "conduction_spin_splitting_meV": 0, "conduction_spin_splitting_coefficient_α_eV_Å": 0}, "ground_state": {"method": "r²SCAN+rVV10", "program": "dft", "energy_above_hull_meV_per_atom": 0, "magnetic_order": "none"}, "notes_on_the_results": {"notes": ["Without the coupling, neither edge is a threefold level that lies clear of the other bands, so no split-off energy is given."]}, "run_times": {"this_property": ["r²SCAN single point, 2 runs (5 atoms): 3 s (98 k-points) and 3 s (432 k-points) on 4 vCPUs (AMD EPYC).", "r²SCAN single point with band energies, 3 runs (5 atoms, 98 k-points): from 3 s (bands at 19 k-points) to 7 s (bands at 90 k-points) on 4 vCPUs (AMD EPYC), summing to 13 s.", "r²SCAN+SOC single point with band energies (5 atoms, 98 k-points, with a search for the band edges over many further k-points): 6 s on 16 vCPUs (AMD EPYC).", "Together these used 2.9 vCPU-minutes."]}}